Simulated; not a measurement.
{"material": "amorphous SiO₂/largely crystalline HfO₂ with an oxide layer of 50% Mo and 50% Tm", "family": "dipole layers between amorphous silica and largely crystalline hafnia", "design": {"dopant": "Mo", "codopant": "Tm", "share": 50}, "added_cations_1e14_per_cm2": {"Mo": 3.63, "Tm": 3.63}, "method": "Learned potentials made this structure. NEP89 quenched the two films, and PET-MAD relaxed them, and then, with every mass set to 25 u, melted the middle of the stack at 5000 K, held it at 3200 K for 4.5 ps, cooled it to 1400 K in 9 ps and then to 100 K, and relaxed it. r²SCAN in our DFT code at 500 eV (PAW, Γ point, dipole correction) then relaxed it for up to 12 steps, towards 0.12 eV/Å. Atoms tagged 0 stayed where the potentials put them, and those tagged 2 moved as one body. The undoped stacks' and crystalline oxides' values were calculated beforehand in our DFT code, with the same PAW files. A threshold shift is the vacuum step of a blank, which is the same stack with a layer of HfO₂, less this stack's. The learned potential is poor for open 4f shells, so it melted Lu in place of Tm, and only the DFT relaxation tells the two apart. There Tm is trivalent, with its 4f electrons held in the core, so their levels are left out of the gap.", "check_against_measurements": "This method missed its check: for six elements, differences between mean shifts were 0.32 V off, where 0.25 was allowed and predicting no change gives 0.44. That supports a large change's direction, and not its size. The other quantities are unchecked. No measured shift was compared for Mo. No measured shift was compared for Tm.", "limits": "There is no silicon channel, gate metal or fixed charge, and the layer was put at the interface by hand. The potentials have no explicit long-range electrostatics. PET-MAD's energies favour large dipoles more than r²SCAN's do, so it probably exaggerates differences between layers. The slab's free faces can set its gap. The melt's height is fixed by an assumed volume for each oxide, which the added thickness mostly repeats.", "note": "This is one small glass. Its step scatters from glass to glass by 0.6 to 1.2 V, depending on the layer, so only the mean of many is a prediction. A state's shares are as our DFT code divides it among the atoms, and another division would give other shares.", "caution": "Some of these results are doubtful; see the notes after them.", "zero_of_the_shifts": "The blank only adds HfO₂ to HfO₂, which should shift nothing, yet its vacuum step lies 0.26 ± 0.05 V from that of the stack with no layer, for an unknown cause. So the zero of these shifts is unsure by about that much, and those from the blank were mostly more negative than the measured ones. This layer's mean shift is negative from the blank and positive from the stack with no layer, so the calculation doesn't show which way it moves a threshold.", "threshold_shift_of_all_cells_V": {"mean": -0.023, "standard_error": 0.073, "cells": 126, "mean_from_the_stack_with_no_layer": 0.239}, "r2SCAN": {"vacuum_step_hafnia_less_silica_eV": -0.559, "slab_gap_eV": 2.002, "highest_filled_state_shares": {"O": 0.95, "Si": 0.0, "Hf": 0.05, "Tm": 0.0, "Mo": 0.0}, "lowest_empty_state_shares": {"O": 0.39, "Si": 0.0, "Hf": 0.03, "Tm": 0.0, "Mo": 0.57}, "threshold_shift_V": -1.218, "largest_force_left_eV_per_angstrom": 0.682, "dopants": {"Mo": {"effective_coordination_number": 4.2, "oxygen_bond_angstrom": 1.806, "share_of_its_oxygens_on_Si": 0.21, "share_of_its_oxygens_on_Hf": 0.47}, "Tm": {"effective_coordination_number": 6.27, "oxygen_bond_angstrom": 2.248, "share_of_its_oxygens_on_Si": 0.23, "share_of_its_oxygens_on_Hf": 0.68}}, "Si_O_Si_bridges": 42, "oxygens_on_one_Si": 12, "O_O_bonds": 0}, "structure_from_the_learned_potentials": {"cell_angstrom": [10.5, 10.5, 30.0], "elements": "O O Si O Si Si Si O O O O Si O O O O O O O Si O Si O Si O Si Si O O Si O Si O O O O O Si O O Si O Si Si O O Si O O O O Si Si O O O Si O Si O O O O O O O O Si O Si Si O O O O O Hf O O Hf Hf Hf O O Hf O O O O O Hf O O Hf Hf Hf Hf O O O O O Hf O Hf O O O Hf O O O O O O O Hf Hf Hf Hf Hf O Hf Hf O O O O O O Hf O O Hf O O O Hf O O Hf O O O Tm O Tm O O O O O Mo Mo O Tm O Mo O O Tm O O O O O O Mo O O", "tags": "10101110010010010110101010010010010000111011101000000100111001110110001011212111111121122221121212111121122121122222111111212111111121111221111111111111111111111111111111", "positions_angstrom": [[3.66, 1.324, 9.908], [4.858, 1.587, 7.508], [5.101, 7.052, 9.318], [4.294, 5.002, 6.586], [1.053, 4.114, 11.006], [2.769, 1.677, 11.234], [1.491, 9.264, 12.127], [9.667, 4.363, 5.99], [8.791, 8.791, 8.134], [2.18, 0.252, 11.874], [9.619, 6.216, 7.654], [8.195, 3.984, 6.611], [4.355, 6.564, 10.661], [8.882, 0.385, 5.039], [7.023, 5.058, 6.255], [10.21, 4.158, 10.108], [2.601, 3.229, 5.774], [1.401, 7.488, 16.731], [7.897, 2.96, 10.743], [2.325, 1.642, 5.875], [1.884, 9.05, 13.72], [7.65, 1.052, 5.885], [5.703, 8.821, 12.27], [9.894, 7.629, 8.39], [7.771, 7.496, 14.319], [5.708, 5.776, 6.843], [1.197, 8.036, 6.114], [9.696, 6.296, 12.36], [0.794, 8.129, 7.712], [0.125, 5.529, 6.56], [6.042, 8.355, 9.656], [8.999, 10.402, 8.139], [2.305, 1.253, 7.478], [3.672, 8.291, 16.483], [0.942, 1.291, 5.133], [7.701, 0.554, 7.437], [5.988, 5.991, 8.43], [3.509, 1.893, 8.385], [9.306, 1.298, 12.139], [10.409, 9.505, 11.746], [2.875, 6.623, 11.367], [0.524, 9.231, 5.262], [9.292, 0.035, 11.139], [6.731, 8.81, 11.032], [1.648, 2.657, 10.611], [8.339, 3.732, 8.208], [5.327, 8.136, 16.223], [3.242, 3.494, 8.395], [4.696, 9.592, 6.951], [5.389, 7.23, 6.181], [7.774, 2.646, 5.832], [4.857, 0.524, 6.25], [4.173, 8.086, 6.859], [8.08, 5.499, 10.237], [3.883, 7.493, 8.352], [3.593, 0.827, 5.266], [8.623, 4.047, 9.77], [7.736, 10.042, 11.033], [8.903, 6.636, 11.034], [1.544, 5.079, 7.22], [6.196, 0.616, 5.352], [0.922, 4.118, 12.62], [2.013, 5.407, 10.687], [9.877, 7.401, 9.989], [0.556, 6.672, 5.494], [9.528, 0.424, 9.589], [2.127, 8.078, 11.219], [10.387, 0.167, 5.619], [2.803, 8.039, 5.998], [2.924, 4.26, 6.99], [8.199, 2.49, 12.279], [10.269, 0.291, 7.229], [4.97, 2.654, 21.67], [8.407, 0.958, 22.181], [6.021, 4.411, 23.137], [5.794, 6.752, 16.868], [1.746, 6.158, 24.114], [4.983, 6.172, 21.628], [3.569, 5.594, 15.551], [1.613, 5.923, 20.36], [7.051, 6.113, 18.353], [9.953, 5.056, 13.857], [6.753, 2.301, 16.022], [8.384, 7.96, 22.115], [9.432, 0.909, 23.892], [7.53, 2.72, 20.453], [2.927, 0.89, 20.38], [6.02, 0.911, 23.144], [8.218, 2.659, 24.239], [3.076, 7.909, 24.076], [6.909, 6.164, 22.519], [2.148, 0.818, 16.355], [7.96, 0.845, 18.389], [1.747, 9.655, 24.118], [4.017, 7.905, 22.248], [6.91, 2.66, 22.52], [1.412, 2.606, 20.503], [8.216, 6.153, 24.234], [7.743, 6.063, 20.427], [2.935, 4.295, 20.321], [9.98, 2.63, 19.651], [9.826, 9.69, 19.617], [9.433, 4.41, 23.879], [1.535, 4.415, 16.984], [3.796, 4.777, 17.376], [3.072, 0.907, 24.065], [10.495, 2.651, 23.176], [6.843, 8.016, 19.076], [6.91, 9.661, 22.522], [8.404, 4.396, 22.172], [2.525, 6.201, 22.24], [8.215, 9.655, 24.245], [10.494, 6.157, 23.178], [10.494, 9.655, 23.187], [6.019, 7.911, 23.146], [0.707, 4.404, 24.952], [3.998, 4.388, 22.176], [3.991, 0.921, 22.183], [6.494, 9.995, 18.584], [9.125, 4.352, 20.198], [2.518, 7.247, 14.927], [4.33, 9.238, 18.618], [9.432, 7.909, 23.888], [8.737, 8.052, 20.041], [3.074, 4.411, 24.064], [0.294, 7.627, 20.637], [6.159, 9.422, 16.641], [2.44, 9.56, 22.262], [5.409, 1.148, 18.802], [5.56, 4.649, 18.383], [10.461, 6.071, 17.13], [4.934, 9.641, 21.68], [0.706, 0.909, 24.961], [8.973, 0.973, 20.194], [4.697, 0.79, 14.71], [2.817, 7.982, 20.272], [0.507, 4.4, 21.196], [1.746, 2.656, 24.112], [0.705, 7.904, 24.959], [7.445, 9.858, 20.53], [1.182, 9.531, 20.593], [1.68, 2.218, 18.515], [8.973, 7.102, 18.093], [2.529, 2.64, 22.288], [2.879, 4.312, 13.794], [9.324, 5.366, 15.701], [2.613, 0.822, 14.255], [1.83, 2.758, 14.811], [0.165, 5.396, 19.016], [3.367, 2.324, 12.58], [6.126, 5.723, 13.009], [5.012, 7.87, 14.614], [5.85, 2.131, 14.552], [6.355, 7.351, 13.398], [2.869, 6.322, 18.52], [6.778, 2.758, 18.331], [0.448, 0.857, 21.081], [1.325, 2.576, 16.679], [8.706, 3.628, 13.253], [3.779, 2.873, 17.135], [3.414, 0.969, 18.266], [3.114, 6.382, 12.95], [6.86, 1.852, 13.009], [1.74, 9.533, 18.535], [10.161, 2.38, 16.548], [8.202, 4.434, 18.342], [7.662, 7.569, 11.581], [2.905, 8.205, 18.311], [4.951, 3.591, 14.374], [1.164, 5.878, 14.597]]}, "structure_after_r2SCAN": {"cell_angstrom": [10.5, 10.5, 30.0], "elements": "O O Si O Si Si Si O O O O Si O O O O O O O Si O Si O Si O Si Si O O Si O Si O O O O O Si O O Si O Si Si O O Si O O O O Si Si O O O Si O Si O O O O O O O O Si O Si Si O O O O O Hf O O Hf Hf Hf O O Hf O O O O O Hf O O Hf Hf Hf Hf O O O O O Hf O Hf O O O Hf O O O O O O O Hf Hf Hf Hf Hf O Hf Hf O O O O O O Hf O O Hf O O O Hf O O Hf O O O Tm O Tm O O O O O Mo Mo O Tm O Mo O O Tm O O O O O O Mo O O", "tags": "10101110010010010110101010010010010000111011101000000100111001110110001011212111111121122221121212111121122121122222111111212111111121111221111111111111111111111111111111", "positions_angstrom": [[3.654, 1.278, 9.88], [4.858, 1.587, 7.508], [5.094, 7.038, 9.315], [4.294, 5.002, 6.586], [1.04, 3.988, 10.943], [2.684, 1.518, 11.168], [1.45, 9.074, 12.054], [9.667, 4.363, 5.99], [8.791, 8.791, 8.134], [2.148, 0.047, 11.725], [9.619, 6.216, 7.654], [8.195, 3.984, 6.611], [4.377, 6.498, 10.654], [8.882, 0.385, 5.039], [7.023, 5.058, 6.255], [10.22, 4.142, 10.033], [2.601, 3.229, 5.774], [1.268, 7.495, 16.524], [7.945, 2.858, 10.71], [2.325, 1.642, 5.875], [1.845, 8.885, 13.637], [7.65, 1.052, 5.885], [5.587, 8.83, 12.149], [9.894, 7.629, 8.39], [7.604, 8.09, 14.205], [5.708, 5.776, 6.843], [1.197, 8.036, 6.114], [9.609, 6.307, 12.375], [0.794, 8.129, 7.712], [0.125, 5.529, 6.56], [6.019, 8.359, 9.584], [8.999, 10.402, 8.139], [2.305, 1.253, 7.478], [3.71, 7.549, 16.653], [0.942, 1.291, 5.133], [7.701, 0.554, 7.437], [5.988, 5.991, 8.43], [3.509, 1.893, 8.385], [9.33, 1.194, 12.141], [10.371, 9.368, 11.698], [2.892, 6.441, 11.354], [0.524, 9.231, 5.262], [9.287, -0.053, 11.123], [6.686, 8.808, 10.972], [1.549, 2.492, 10.552], [8.339, 3.732, 8.208], [5.233, 7.92, 16.092], [3.242, 3.494, 8.395], [4.696, 9.592, 6.951], [5.389, 7.23, 6.181], [7.774, 2.646, 5.832], [4.857, 0.524, 6.25], [4.173, 8.086, 6.859], [8.043, 5.422, 10.276], [3.883, 7.493, 8.352], [3.593, 0.827, 5.266], [8.626, 4.001, 9.775], [7.714, 10.021, 10.986], [8.827, 6.615, 11.03], [1.544, 5.079, 7.22], [6.196, 0.616, 5.352], [0.842, 4.031, 12.54], [2.092, 5.209, 10.632], [9.824, 7.349, 9.977], [0.556, 6.672, 5.494], [9.548, 0.388, 9.589], [2.079, 7.86, 11.182], [10.387, 0.167, 5.619], [2.803, 8.039, 5.998], [2.924, 4.26, 6.99], [8.203, 2.37, 12.252], [10.269, 0.291, 7.229], [4.594, 2.4, 21.473], [8.023, 0.708, 21.975], [5.657, 4.15, 22.932], [6.219, 6.662, 16.185], [1.382, 5.896, 23.909], [4.635, 5.904, 21.423], [3.348, 5.228, 15.64], [1.139, 5.675, 20.217], [6.909, 5.94, 17.931], [9.868, 4.99, 13.785], [6.569, 2.208, 15.932], [8.03, 7.702, 21.922], [9.068, 0.647, 23.687], [7.126, 2.501, 20.27], [2.465, 0.567, 20.237], [5.656, 0.649, 22.939], [7.854, 2.397, 24.033], [2.712, 7.648, 23.87], [6.545, 5.902, 22.314], [2.008, 0.581, 16.204], [7.49, 0.693, 18.22], [1.383, 9.393, 23.912], [3.674, 7.636, 22.066], [6.546, 2.398, 22.314], [1.014, 2.376, 20.301], [7.852, 5.892, 24.029], [7.487, 5.856, 20.196], [2.581, 4.04, 19.982], [9.618, 2.374, 19.429], [9.479, 9.499, 19.438], [9.069, 4.148, 23.674], [1.165, 4.038, 16.797], [3.344, 4.475, 17.537], [2.708, 0.645, 23.86], [10.131, 2.389, 22.97], [6.557, 7.763, 18.755], [6.546, 9.399, 22.317], [8.021, 4.144, 21.977], [2.181, 5.911, 22.037], [7.851, 9.393, 24.04], [10.13, 5.895, 22.973], [10.13, 9.393, 22.982], [5.655, 7.649, 22.941], [0.343, 4.142, 24.747], [3.64, 4.133, 21.986], [3.638, 0.662, 21.996], [6.115, 9.784, 18.5], [8.685, 4.078, 19.968], [2.513, 7.015, 14.916], [3.965, 9.081, 18.479], [9.068, 7.648, 23.682], [8.43, 7.804, 19.84], [2.71, 4.149, 23.859], [-0.005, 7.421, 20.424], [5.74, 9.355, 16.534], [2.088, 9.269, 22.067], [5.035, 0.869, 18.991], [5.168, 4.841, 18.191], [10.394, 5.941, 17.016], [4.575, 9.377, 21.487], [0.342, 0.648, 24.756], [8.566, 0.761, 19.97], [4.613, 0.694, 14.557], [2.58, 7.695, 20.072], [0.121, 4.126, 21.028], [1.381, 2.394, 23.907], [0.341, 7.642, 24.754], [7.107, 9.555, 20.346], [0.836, 9.428, 20.407], [1.35, 1.942, 18.302], [8.849, 6.92, 17.928], [2.165, 2.413, 22.069], [2.752, 4.093, 13.798], [9.196, 5.351, 15.605], [2.533, 0.592, 14.128], [1.638, 2.489, 14.691], [-0.249, 5.064, 18.834], [3.231, 2.143, 12.538], [6.402, 5.819, 13.162], [4.685, 7.879, 14.506], [5.766, 2.029, 14.414], [6.232, 7.489, 13.412], [2.122, 6.075, 18.33], [6.105, 2.586, 18.186], [0.037, 0.663, 20.947], [0.953, 2.223, 16.472], [8.67, 3.518, 13.229], [3.9, 2.606, 17.317], [3.112, 0.692, 18.17], [3.123, 6.153, 12.927], [6.848, 1.721, 12.924], [1.407, 9.337, 18.361], [9.833, 1.906, 16.212], [7.734, 4.109, 18.146], [7.583, 7.558, 11.519], [2.565, 7.985, 18.219], [4.891, 3.493, 14.162], [1.112, 5.694, 14.54]]}, "notes_on_the_results": {"known_limit": "Where our DFT code holds a lanthanide's 4f shell in the core, it uses pslibrary's PAW files with an added f projector. That projector was set by agreement with VASP, so a repeat in VASP isn't wholly independent. "}, "run_times": ["melt and quench of 2 cells with the learned potential PET-MAD, 64 runs (170 atoms): 2,460 to 6,256 s each on 4 vCPUs (AMD EPYC, Intel Xeon).", "r²SCAN relaxation in our DFT code, 127 runs (170 atoms): 142 to 1,276 s each on 16 vCPUs (AMD EPYC, Intel Xeon).", "HSE06 single point in our DFT code, 4 runs (170 atoms): 620 to 1,234 s each on 16 vCPUs (AMD EPYC, Intel Xeon)."]}